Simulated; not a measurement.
{"formula": "Ba2InO3F", "space_group": "P4/nmm", "property": "Seebeck coefficient against doping and temperature", "of": {"carriers": "holes"}, "method": {"name": "Boltzmann equation at a constant relaxation time, on HSE06's bands with spin–orbit coupling, as our own script fitted them to its levels and r²SCAN's", "program": "The DFT code and BoltzTraP2 26.3.1", "known_error": "In our only tests with gaps over 1 eV in r²SCAN, on three oxides and TiCoSb, whose gaps reach 2.2 eV, it fell short of all 14 measured coefficients, typically by a third. Our checks add no k-points between the lines that a note describes, so a value can occasionally be off by several times what they show, above all where many bands cross near an edge, as in a supercell."}, "notes": ["Each mass is that of one parabolic band with as many holes and the same conductivity or Seebeck coefficient.", "While one sign of carrier conducts, the coefficient depends on how the relaxation time changes with energy, and not on its length. The second set of values has scattering in proportion to the density of states, which in doped crystals missed measurements by more, nearly always falling short, and sometimes had the wrong sign.", "The highest power factor is sought among the dopings of 10¹⁷ to 10²¹ per cm³ that give the coefficient the carriers' own sign, and leave the Fermi level within 0.5 eV of the gap.", "Doping only moves the Fermi level in the static crystal's bands, which is crude at 10²¹ per cm³. Phonon drag and polarons are left out, and whether the crystal can be so doped or so heated isn't calculated.", "The remaining notes are on the crystal's structure and ground state.", "The gap in r²SCAN is typically 20 to 30% too narrow, by our tests."], "caution": "Some of these results are doubtful; see the notes after them.", "values": {"net_doping_per_cm3": [1e+18, 1e+19, 1e+20, 1e+21], "seebeck_coefficient_microvolt_per_K": {"300 K": [551, 352, 155, 24], "600 K": [609, 411, 213, 50], "900 K": [646, 447, 250, 75]}, "seebeck_coefficient_with_scattering_by_density_of_states_microvolt_per_K": {"300 K": [547, 348, 150, 15], "600 K": [600, 401, 202, 31], "900 K": [630, 432, 233, 46]}, "seebeck_coefficient_by_axis_microvolt_per_K": {"a": {"300 K": [551, 352, 155, 24], "600 K": [609, 411, 213, 50], "900 K": [646, 447, 250, 75]}, "c": {"300 K": [null, null, null, null], "600 K": [null, null, null, null], "900 K": [null, null, null, null]}}, "conductivity_over_relaxation_time_1e18_per_ohm_m_s": {"300 K": [0.035, 0.35, 3.4, 27], "600 K": [0.033, 0.33, 3.2, 26], "900 K": [0.031, 0.31, 3.1, 25]}, "conductivity_over_relaxation_time_by_axis_1e18_per_ohm_m_s": {"a": {"300 K": [0.052, 0.52, 5.1, 40], "600 K": [0.05, 0.49, 4.9, 39], "900 K": [0.047, 0.47, 4.6, 38]}, "c": {"300 K": [null, null, null, null], "600 K": [null, null, null, null], "900 K": [null, null, null, null]}}, "fermi_level_below_the_valence_band_top_eV": {"300 K": [-0.11, -0.05, 0.02, 0.28], "600 K": [-0.27, -0.14, -0.01, 0.27], "900 K": [-0.43, -0.25, -0.06, 0.26]}, "conductivity_mass_in_electron_masses": {"300 K": [0.81, 0.81, 0.82, 1.1], "600 K": [0.85, 0.85, 0.87, 1.1], "900 K": [0.91, 0.91, 0.92, 1.1]}, "seebeck_mass_in_electron_masses": {"300 K": [1.6, 1.5, 1.4, 0.81], "600 K": [1.2, 1.2, 1.2, 0.83], "900 K": [1.1, 1.1, 1.0, 0.86]}, "highest_power_factor_over_relaxation_time_1e10_W_per_m_K2_s": {"300 K": 8.3, "600 K": 15, "900 K": 22}, "doping_at_that_power_factor_per_cm3": {"300 K": 8e+19, "600 K": 2e+20, "900 K": 3e+20}, "seebeck_coefficient_at_that_power_factor_microvolt_per_K": {"300 K": 171, "600 K": 171, "900 K": 172}, "gap_of_these_bands_eV": 3.62}, "structure": {"origin_choice": 2, "cell": {"a": 4.178, "c": 13.923}, "sites": [["Ba", "2c", 0.25, 0.25, 0.1021], ["Ba", "2c", 0.25, 0.25, 0.3801], ["In", "2c", 0.25, 0.25, 0.7663], ["O", "2c", 0.25, 0.25, 0.9179], ["O", "4f", 0.75, 0.25, 0.2591], ["F", "2c", 0.25, 0.25, 0.5743]], "relaxed_in": "r²SCAN", "starting_structure": "a calculated one from the Materials Project"}, "ground_state": {"method": "r²SCAN", "program": "dft", "energy_above_hull_meV_per_atom": 0, "magnetic_order": "none"}, "notes_on_the_results": {"notes": ["The bands are r²SCAN's, corrected by a fit to HSE06's own levels at 37 k-points. Near the edges the fit misses a point that is left out of it by about 2 meV, on average.", "The bands have a gap of 3.62 eV, against a gap of 2.83 eV in r²SCAN with spin–orbit coupling.", "The sums count the calculated bands' states within 1.2 eV of the band edges, with BoltzTraP2's limit on the Fermi function's argument (fd._FD_XMAX) set to 60. For the second set, our script finds the mean squared velocity at each energy in bins of 0.005 meV, on up to eight randomly shifted k-meshes.", "BoltzTraP2 interpolated the bands from 195 k-points that symmetry leaves distinct, and misses further points near the edges by about 1 meV. The crystal's lattice planes lie up to 13.9 Å apart, so each k-point near a band edge was put on a line of 12 across the zone, at right angles to those planes. As a check, the sums were repeated with lines of half as many, and with a Fourier series that is smoother from one line to the next, each time with other random shifts. That changes the given tables of Seebeck coefficients and conductivities by 4% or less, with a coefficient's size taken as at least 86 μV/K and at most 500. Any that it changes by over 5%, or doesn't give, is null, as is an axis's coefficient wherever its conductivity is. So is any mass or power factor that rests on one, or itself changes by over 10%, or whose best doping isn't settled. The values along an axis are null wherever it conducts under 2% as well as the best, since the fit's errors of a few meV can exceed the bands' own dispersion along it.", "The values without an axis are for grains of all orientations side by side. It can conduct under 5% as well along c as it does at best, so the coefficient there is of little use."]}, "run_times": {"this_property": ["r²SCAN+SOC single point with band energies, 4 runs (14 atoms, 36 k-points): from 9 s (bands at 6 k-points) to 28 s (bands at 79 k-points) on 16 vCPUs (AMD EPYC), summing to 64 s.", "r²SCAN+SOC single point with band energies (14 atoms, 36 k-points, bands at 4 k-points): 23 s on 4 vCPUs (AMD EPYC).", "Gaussian-process model of a hybrid's correction to the bands, 3 runs: 1 s each on 4 vCPUs (Intel Xeon), summing to 3 s.", "HSE06+SOC single point with band energies, 2 runs (14 atoms, 16 k-points, light settings): 73 s (bands at 13 k-points) and 96 s (bands at 18 k-points) on 16 vCPUs (AMD EPYC).", "r²SCAN+SOC single point with band energies (14 atoms, 36 k-points, bands at 115 k-points): 76 s on 16 vCPUs (Intel Xeon).", "BoltzTraP2, band interpolation and Boltzmann transport, 3 runs (14 atoms, 11 bands): from 15 s (135 irreducible k-points) to 20 s (195 irreducible k-points) on 4 vCPUs (AMD EPYC), summing to 54 s.", "Together these used 88 vCPU-minutes."]}}